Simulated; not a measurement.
{"formula": "Cs3WBr8", "space_group": "Cmc2_1", "property": "relaxed structure and formation energy", "method": {"name": "r²SCAN+U+rVV10 (U = 3 eV on W)", "program": "dft", "known_error": "On oxides and halides with a U in our tests, it missed measured formation enthalpies by 0.03 eV per atom and volumes by 2% on average. Its competing phases and elements may have used any of our builds. Put on one zero, their energies agreed within 0.13 meV per atom in nine of ten, but about one magnetic run in fifty ended in another state."}, "notes": ["A learned potential took the relaxation's first steps, and DFT finished it. No distortion of lower symmetry was looked for, except any that an order of spins or orbitals brings, so the crystal may be unstable against one.", "The values with spin–orbit coupling rest on a further run, with no atom moved and the spins started along c. All the others leave it out.", "The hull is built from a list of measured and predicted phases of these elements, in the same method. Most of those were relaxed by a learned potential and then loosely by DFT, which in a few left the potential's cell as it was.", "The energies of the metals with a U, and of O₂, F₂ and Cl₂, each have a shift that is fitted to measured formation enthalpies.", "A label such as Cs1 counts that element's sites, in the structure's order.", "The formation energy is relative to bcc Cs, W's fitted energy and solid Br₂.", "Our list of phases has no other structure of this formula, so none was compared.", "The formation energy isn't corrected for spin–orbit coupling.", "The magnetic orders were compared without spin–orbit coupling, which is strong on W, and can change which is lowest.", "r²SCAN+U+rVV10 can choose the wrong magnetic order, or give one to a crystal that really has none.", "With a U, an order of the d orbitals can distort a crystal far more than it really does."], "caution": "Some of these results are doubtful; see the notes after them.", "values": {"formation_energy_eV_per_atom": -1.273, "energy_above_hull_meV_per_atom": 96, "band_gap_eV": 0.81, "gap_is_direct": true, "least_direct_gap_eV": 0.81, "density_g_per_cm3": 4.59, "volume_Å3_per_atom": 36.81, "magnetic_order": "ferromagnetic", "kind_of_order_is_decided_in_this_method": false, "net_moment_μB_per_formula_unit": 1.0, "band_gap_with_spin_orbit_eV": 0.76, "dimensions_of_bonding": 3, "is_polar": true, "nearest_neighbours_Å": {"W–Br": 2.54, "Br–Br": 3.04, "Cs–Br": 3.42}, "neighbours": {"Cs1": "10 Br (8 at 3.54 to 3.81 and 2 at 4.35 Å)", "Cs2": "9 Br at 3.42 to 4.12 Å [1 more Br at 4.93 Å]", "W": "6 Br (2 at 2.54, 3 at 2.55 and 1 at 2.57 Å) [WBr₆ octahedron]", "Br1": "6 Cs at 3.57 to 3.61 Å", "Br2": "1 W at 2.57 Å and 3 Cs (1 at 3.60 and 2 at 3.67 Å)", "Br3": "1 Br at 3.04 Å and 3 Cs (2 at 3.42 and 1 at 3.54 Å)", "Br4": "1 W at 2.55 Å, 1 Br at 3.04 Å (W–Br–Br 106°) and 2 Cs at 3.76 Å", "Br5": "1 W at 2.55 Å and 4 Cs at 3.69 to 4.35 Å", "Br6": "1 W at 2.54 Å and 3 Cs (1 at 3.70, 1 at 3.81 and 1 at 4.12 Å)"}, "lowest_mixture_of_other_formulas": [{"formula": "Cs2WBr6", "space_group": "Fm-3m", "share_of_atoms": 0.75, "formation_energy_eV_per_atom": -1.351, "structure_is_from": "the Materials Project"}, {"formula": "CsBr3", "space_group": "Pnma", "share_of_atoms": 0.167, "formation_energy_eV_per_atom": -1.102, "structure_is_from": "the Materials Project"}, {"formula": "CsBr", "space_group": "Pm-3m", "share_of_atoms": 0.083, "formation_energy_eV_per_atom": -2.06, "structure_is_from": "the Materials Project"}], "energy_above_that_mixture_meV_per_atom": 96}, "structure": {"cell": {"a": 10.857, "b": 18.137, "c": 8.974}, "sites": [["Cs", "4a", 0, 0.1558, 0], ["Cs", "8b", 0.209, 0.0892, 0.4994], ["W", "4a", 0, 0.3331, 0.4256], ["Br", "4a", 0, 0.0004, 0.2506], ["Br", "4a", 0, 0.2344, 0.6316], ["Br", "4a", 0, 0.3479, 0.929], ["Br", "4a", 0, 0.4314, 0.2226], ["Br", "8b", 0.1669, 0.2627, 0.286], ["Br", "8b", 0.1675, 0.4021, 0.5655]], "relaxed_in": "r²SCAN+U+rVV10 (U = 3 eV on W)", "before_relaxation": {"source": "a calculated one from the Alexandria database", "space_group": "P6_3mc", "cell": {"a": 10.751, "c": 9.899}, "sites": [["Cs", "6c", 0.1527, 0.8473, 0], ["W", "2b", "1/3", "2/3", 0.4485], ["Br", "2a", 0, 0, 0.2547], ["Br", "2b", "1/3", "2/3", 0.9424], ["Br", "6c", 0.2236, 0.7764, 0.5991], ["Br", "6c", 0.4438, 0.5562, 0.304]]}}, "notes_on_the_results": {"notes": ["The crystal's relaxation moved far from the starting structure.", "The crystal's relaxation began in space group P6_3mc with 24 atoms in the primitive cell, and didn't keep that symmetry.", "The magnetic order is undecided, since the lowest states are too close to rank with confidence.", "Occupations of the d shells' natural orbitals, out of 1 for each spin, with U = 3 eV on W: W, majority 0.99, 0.93, 0.47, 0.41, 0.27 and minority 0.39, 0.37, 0.18, 0.15, 0.14.", "The electrons with a U may settle in several states, and this is the lowest that a search found in this cell. The orbitals with a U have less symmetry than the starting structure, and the atoms were free to follow.", "The band gap is direct, at the zone-boundary point k = (0, 1, 0). Both edges of the gap belong to the majority spin. The valence bands are as high at the zone-boundary point k = (0, 1, 0.5), to within 0.01 eV. Here k is in the reciprocal axes of the conventional cell.", "The gap in r²SCAN+U+rVV10 may be too narrow, but a U on Mo or W can also open a gap in a crystal that is really a metal."]}, "run_times": {"relaxation_and_ground_state": ["The learned potential PET-MAD, first guess at the structure, which DFT may not use (24 atoms): 12 s on 4 vCPUs (AMD EPYC).", "r²SCAN+U+rVV10 single point (24 atoms, 3×3×3 k-mesh, spin-polarised): 1.8 min on 16 vCPUs (Intel Xeon).", "r²SCAN+U+rVV10 search for the lowest filling of the orbitals, 3 runs (24 atoms, spin-polarised, light settings): from 70 s to 37 min (both of those: 4 k-points) on 4 vCPUs (Intel Xeon), summing to 66 min.", "r²SCAN+U+rVV10 single point, 24 runs (spin-polarised): from 11 s (24 atoms, 16 k-points) to 2.5 min (96 atoms, 16 k-points, light settings) on 16 vCPUs, summing to 18 min.", "r²SCAN+U+rVV10 single point, 3 runs (24 atoms, light settings): from 28 s (9 k-points, spin-polarised) to 52 s (24 k-points) on 4 vCPUs (Intel Xeon), summing to 1.9 min.", "r²SCAN+U+rVV10 relaxation, 6 runs (spin-polarised): from 21 s (24 atoms, 48 k-points, 2 steps) to 9.0 min (96 atoms, 20 k-points, 2 steps) on 16 vCPUs, summing to 20 min.", "r²SCAN+U+rVV10 single point with band energies, 3 runs (24 atoms, spin-polarised): from 58 s (16 k-points, bands at 14 k-points) to 2.4 min (80 k-points, bands at 50 k-points) on 16 vCPUs (Intel Xeon), summing to 5.1 min.", "r²SCAN+U+rVV10+SOC single point with band energies (24 atoms, 16 k-points, bands at 14 k-points): 79 s on 16 vCPUs (Intel Xeon).", "Together these used 17 vCPU-hours."]}}